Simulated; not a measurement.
{"formula": "CoGa2O4", "space_group": "Imma", "property": "relaxed structure and ground state", "method": {"name": "PBE0", "program": "dft", "in_general": "The crystal is relaxed with density functional theory in a plane-wave PAW code, using PBE0, a hybrid functional with a quarter of exact exchange, with spin. DFT starts from a learned potential's guess (PET-MAD or PET-OMat) where that lies near the starting structure, and from the starting structure too where the guess goes far. A few collinear magnetic orders are tried wherever a moment survives, and the relaxation keeps the starting symmetry unless such an order lowers it. All this is at 0 K, for perfectly ordered crystals, without zero-point energy, spin–orbit coupling, a Hubbard U or long-range dispersion forces. Here r²SCAN relaxes each crystal first and searches its magnetic orders. PBE0 then relaxes it again on a coarser k-mesh, and its energy is corrected to the usual mesh by the change that r²SCAN shows between the two. In HSE06, where we tested it, that leaves an error of about 2 meV per atom in an insulator, and up to 20 in a metal. Where both functionals give a crystal no moments and a gap of over 0.15 eV, and r²SCAN shows that the coarser mesh displaces its structure, that is corrected in the same way.", "caveats": ["The hcp Co that was compared keeps the crystal's symmetry. In our tests in HSE06, a state of its d orbitals with lower symmetry lay up to 0.11 eV per atom below that, though still above fcc Co.", "The real crystal is a cubic spinel with somewhat over half its Co on octahedral sites, mixed with Ga, and the rest on tetrahedral ones. This is an ordered model with all of it on octahedral sites, in Imma, whose a and b axes lie at 45° to the cube's."]}, "notes": ["The hcp Co that was compared keeps the crystal's symmetry. In our tests in HSE06, a state of its d orbitals with lower symmetry lay up to 0.11 eV per atom below that, though still above fcc Co."], "values": {"volume_Å3_per_atom": 10.23, "density_g_per_cm3": 6.08, "formation_energy_eV_per_atom": -1.862, "band_gap_eV": 3.36, "least_direct_gap_eV": 3.36, "magnetic_order": "antiferromagnetic", "net_spin_moment_μB_per_formula_unit": 0.0, "largest_atomic_spin_moment_μB": 2.6}, "structure": {"cell": {"a": 5.79, "b": 5.928, "c": 8.348}, "sites": [["Co", "4c", 0.25, 0.25, 0.25], ["Ga", "4a", 0, 0, 0], ["Ga", "4e", 0, 0.25, 0.6347], ["O", "8h", 0, 0.0047, 0.235], ["O", "8i", 0.235, 0.25, 0.9977]], "relaxed_in": "PBE0", "starting_structure": "a calculated one from the Alexandria database", "before_relaxation": {"space_group": "Imma", "cell": {"a": 5.86, "b": 6.003, "c": 8.452}, "sites": [["Co", "4c", 0.25, 0.25, 0.25], ["Ga", "4a", 0, 0, 0], ["Ga", "4e", 0, 0.25, 0.6348], ["O", "8h", 0, 0.0065, 0.2361], ["O", "8i", 0.2352, 0.25, 0.9984]]}}, "notes_on_the_results": {"notes": ["Relaxed CoGa₂O₄: space group Imma, 14 atoms in the primitive cell, 10.23 Å³ per atom, 6.08 g/cm³", "Neighbours: Co has 6 O (4 at 2.06 and 2 at 2.11 Å) [CoO₆ octahedron, angles 85 to 95°]. Ga1 has 6 O (2 at 1.96 and 4 at 2.01 Å) [GaO₆ octahedron, angles 85 to 95°]. Ga2 has 4 O (2 at 1.86 and 2 at 1.89 Å) [GaO₄ tetrahedron]. O1 has 2 Ga at 1.86 and 1.96 Å and 2 Co at 2.06 Å. O2 has 3 Ga (1 at 1.89 and 2 at 2.01 Å) and 1 Co at 2.11 Å. The shortest Co–Co distance is 2.89 Å, Co–Ga 2.94 Å and Ga–Ga 2.96 Å.", "Formation energy: −1.862 eV per atom, from ferromagnetic fcc Co (space group Fm-3m; PBE0 puts this form 130 meV per atom lower than hcp Co), α-Ga (space group Cmce) and O₂ molecules.", "Magnetism: antiferromagnetic, with no net moment. Spins are opposed in all of the Co–Co pairs at 2.89 Å. The spins form alternating (100) layers, 2.9 Å apart. The moments within atomic spheres, whose radii are about 0.4 of each atom's shortest bond and so grow with it, are Co ±2.60, O2 ±0.03 μB. r²SCAN searched the magnetic orders from nine collinear starts, and its best with opposed spins was then relaxed in PBE0, as were parallel spins. In PBE0 it lies 6.4 meV per Co below them. The hybrid's coarser k-mesh shifts r²SCAN's own difference between the two by 252 meV per Co, and may shift the hybrid's by much of that. So that difference isn't given as the energy between orders.", "r²SCAN had relaxed the crystal to 10.21 Å³ per atom.", "Band gap (PBE0): 3.36 eV, direct. That is in the zone of the magnetic cell, which is twice as large as the crystal's primitive cell and folds its bands. On this structure r²SCAN's gap is 0.86 eV, and direct."]}, "run_times": {"this_calculation": ["The learned potential PET-OMat, first guess at the structure, which DFT may not use (14 atoms): 7 s on 4 vCPUs (AMD EPYC).", "r²SCAN single point, 7 runs: from 4 s (14 atoms, 5×5×5 k-mesh, light settings) to 36 s (28 atoms, 32 k-points, spin-polarised) on 4 vCPUs, summing to 2.7 min.", "r²SCAN single point, 10 runs (spin-polarised): from 13 s (14 atoms, 300 k-points) to 1.7 min (28 atoms, 300 k-points) on 16 vCPUs, summing to 4.8 min.", "r²SCAN relaxation, 2 runs (300 k-points, spin-polarised, 6 steps): 99 s (14 atoms) and 4.5 min (28 atoms) on 16 vCPUs.", "PBE0 single point, 5 runs (spin-polarised): from 2.3 min (14 atoms, 4×4×4 k-mesh) to 5.7 min (28 atoms, 32 k-points) on 16 vCPUs, summing to 20 min.", "PBEsol+U single point, 4 runs (spin-polarised): from 3 s (14 atoms, 16 k-points) to 16 s (28 atoms, 8 k-points) on 4 vCPUs (AMD EPYC), summing to 33 s.", "PBEsol+U search for the lowest filling of the orbitals, 2 runs (spin-polarised, light settings): 26 s (14 atoms, 16 k-points) and 48 s (28 atoms, 8 k-points) on 4 vCPUs (AMD EPYC).", "PBE0 relaxation, 2 runs (spin-polarised, 5 steps): 5.2 min (14 atoms, 4×4×4 k-mesh) and 19 min (28 atoms, 32 k-points) on 16 vCPUs (AMD EPYC).", "r²SCAN single point with band energies, 2 runs (28 atoms, 150 k-points, spin-polarised): 78 s (bands at 4 k-points) and 1.8 min (bands at 107 k-points) on 16 vCPUs.", "PBE0 single point with band energies (28 atoms, 24 k-points, bands at 2 k-points, spin-polarised): 9.7 min on 16 vCPUs (Intel Xeon).", "Together these used 18 vCPU-hours."]}}